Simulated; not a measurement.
{"formula": "Pb(N3)Cl", "space_group": "P2_1/m", "property": "effective masses", "method": {"name": "r²SCAN without spin–orbit coupling or phonons, as the bare bands' conductivity masses, averaged over each edge's carriers at 300 K", "program": "The DFT code and BoltzTraP2 26.3.1", "known_error": "Without spin–orbit coupling, masses in compounds of Tl, Pb, Bi, Po or At can be far off, and in our tests on two lead chalcogenides were about four times the measured ones or more."}, "notes": ["A carrier's mass is the harmonic mean over directions.", "The distance to the next band is the least at one k-point, among the states within 0.1 eV of the edge.", "Spin–orbit coupling on its heavy atoms can change the masses markedly.", "Coordinates of k are in the reciprocal axes of the conventional cell.", "The remaining notes are on the crystal's structure and ground state.", "r²SCAN makes azides too stable beside N₂. So an azide can seem stable though the real one would release energy by giving off N₂.", "Without spin–orbit coupling, the gap in r²SCAN of a halide of Tl or Pb is typically about 10% too narrow.", "With spin–orbit coupling a gap in r²SCAN is usually too narrow, so it needn't be nearer the real one than the gap without."], "structure": {"cell": {"a": 5.416, "b": 4.248, "c": 7.599, "beta": 100.84}, "sites": [["Pb", "2e", 0.1668, 0.25, 0.2641], ["N", "2e", 0.1288, 0.25, 0.8777], ["N", "2e", 0.3435, 0.25, 0.8645], ["N", "2e", 0.5552, 0.25, 0.8555], ["Cl", "2e", 0.7384, 0.25, 0.4512]], "relaxed_in": "r²SCAN", "starting_structure": "a calculated one from the Open Quantum Materials Database"}, "values": {"electron_mass_mₑ": 0.8, "electron_masses_by_direction_mₑ": {"at 4° from a": 0.37, "along b": 1.5, "at 4° from the normal to the ab plane": 2.6}, "electron_density_of_states_mass_mₑ": 2.4, "effective_density_of_conduction_states_at_300_K_per_cm3": 9.5e+19, "conduction_bottom_at": "near k = (0, 0.14, 0.5)", "distance_to_the_next_conduction_band_eV": 0.0, "hole_mass_mₑ": 0.96, "hole_masses_by_direction_mₑ": {"along a": 0.42, "along b": 1.5, "normal to the ab plane": 19}, "hole_density_of_states_mass_mₑ": 2.8, "effective_density_of_valence_states_at_300_K_per_cm3": 1.2e+20, "valence_top_at": "near k = (0.5, 0.42, −0.47)", "distance_to_the_next_valence_band_eV": 0.0}, "ground_state": {"method": "r²SCAN", "program": "dft", "energy_above_hull_meV_per_atom": 293, "magnetic_order": "none"}, "run_times": {"this_property": ["r²SCAN single point with band energies, 2 runs (10 atoms, 60 k-points): 6 s (bands at 2 k-points) and 13 s (bands at 88 k-points) on 4 vCPUs (AMD EPYC).", "r²SCAN single point with band energies, 4 runs (10 atoms, 60 k-points): from 7 s (bands at 285 k-points) to 10 s (bands at 320 k-points) on 16 vCPUs (AMD EPYC), summing to 33 s.", "BoltzTraP2, band interpolation and Boltzmann transport (10 atoms, 5 bands, 602 irreducible k-points): 8 s on 4 vCPUs (AMD EPYC).", "Together these used 11 vCPU-minutes."]}}